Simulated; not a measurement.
{"formula": "Cs5Cd2Tl11", "space_group": "Amm2", "property": "surface energy and work function", "of": {"face": "(0 1 1)", "terminations": ["Cs, with Cs at 1.00 Å and Tl at 1.96 Å beneath it as cut", "Cs, with Tl at 1.76 Å beneath it as cut"]}, "method": {"name": "r²SCAN on a slab", "program": "dft", "known_error": "In our r²SCAN tests, work functions were 0.2 eV too low on average and up to 0.7 (37 faces of 16 crystals), and five elements' mean surface energies within 21% of measurement; compounds' are untested."}, "notes": ["The surface stress is rough: in our test on one face of a metal, it went from 0.8 to 1.9 N/m with the mesh and the thickness.", "The cut breaks 15.4 Cs–Tl (3.94 to 4.19 Å) and 9.2 Cs–Cs (4.53 to 4.83 Å) bonds per nm², for the two new faces together.", "The slab's two sides differ, so its energy and stress are their means, and any pair of numbers is in the order of the terminations.", "The slab is bare and stoichiometric. A learned potential (PET-OMat) chose its cut and starting positions, from which r²SCAN relaxed it, with its middle held. A reconstruction may have been missed, and no other thickness was tried.", "The values leave out spin–orbit coupling."], "caution": "Some of these results are doubtful; see the notes after them.", "structure": {"cell": {"a": 5.723, "b": 18.333, "c": 13.432}, "sites": [["Cs", "2a", 0, 0, 0], ["Cs", "4d", 0, 0.1904, 0.2147], ["Cs", "4e", 0.5, 0.1913, 0.925], ["Cd", "4c", 0.2501, 0, 0.5698], ["Tl", "2a", 0, 0, 0.3518], ["Tl", "2b", 0.5, 0, 0.205], ["Tl", "2b", 0.5, 0, 0.7904], ["Tl", "4d", 0, 0.0958, 0.7417], ["Tl", "4d", 0, 0.155, 0.5003], ["Tl", "4e", 0.5, 0.0993, 0.3936], ["Tl", "4e", 0.5, 0.1533, 0.6353]], "relaxed_in": "r²SCAN", "starting_structure": "a calculated one from the Materials Project", "slab": {"atoms": 18, "thickness_A": 10.8, "surface_cell": {"a": 5.72, "b": 11.36, "gamma": 90.0}}}, "values": {"mean_surface_energy_J_per_m2": 0.19, "work_function_eV": [1.65, 1.43], "mean_tensile_surface_stress_averaged_over_directions_N_per_m": 0.3, "outer_atoms_move_out_from_slab_middle_A": [{"Cs": 0.01}, {"Cs": 0.11}]}, "ground_state": {"method": "r²SCAN", "program": "dft", "energy_above_hull_meV_per_atom": 0, "magnetic_order": "none"}, "notes_on_the_results": {"notes": ["The atoms of so soft a crystal can stay where the learned potential left them, with forces under the limit, so the outer atoms' moves are unsure.", "Another cut of this face gives 0.21 J/m², as the mean of its two sides."]}, "run_times": {"this_property": ["The learned potential PET-OMat, first guess at the structure, which DFT may not use (18 atoms): 7 s on 4 vCPUs (AMD EPYC).", "The learned potential PET-OMat, screening and relaxations of candidate slabs, 3 runs (at most 112 atoms): from 65 s (1 face) to 6.1 min (12 faces) on 16 vCPUs, summing to 8.7 min.", "r²SCAN relaxation in a fixed cell, 6 runs (cell with vacuum): from 67 s (18 atoms, 28 k-points, 5 steps) to 3.7 min (36 atoms, 21 k-points, 5 steps) on 16 vCPUs, summing to 12 min.", "r²SCAN single point, 10 runs: from 42 s (18 atoms, 50 k-points, cell with vacuum) to 3.6 min (36 atoms, 150 k-points) on 16 vCPUs, summing to 18 min.", "Together these used 10 vCPU-hours.", "These runs were for 6 cuts of its faces together."]}}